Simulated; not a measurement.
{"formula": "Cr(C3H6O)2(SCN)2", "space_group": "P-1", "property": "effective masses", "method": {"name": "r²SCAN+rVV10 without spin–orbit coupling or phonons, as the bare bands' conductivity masses, averaged over each edge's carriers at 300 K", "program": "The DFT code and BoltzTraP2 26.3.1"}, "notes": ["A carrier's mass is the harmonic mean over directions.", "The distance to the next band is the least at one k-point, among the states within 0.1 eV of the edge.", "The moments are held in their order, which a real crystal may have lost at 300 K. Another order, even of nearly the same energy, can halve or double a heavy mass.", "Values are capped at 50 mₑ. A heavier mass is only rough, and the interpolation's noise can make it far too light.", "The remaining notes are on the crystal's structure and ground state.", "Without a U, the gap in r²SCAN+rVV10 of a compound with moments on an open d shell can be several times too narrow.", "r²SCAN+rVV10 can choose the wrong magnetic order, or give one to a crystal that really has none."], "caution": "Some of these results are doubtful; see the notes after them.", "values": {"electron_mass_mₑ": 4.7, "electron_masses_by_direction_mₑ": {"at 5° from c": 2.3, "at 20° from a": 6.8, "at 19° from the normal to the ac plane": 16}, "electron_density_of_states_mass_mₑ": 4.2, "effective_density_of_conduction_states_at_300_K_per_cm3": 2.1e+20, "distance_to_the_next_conduction_band_of_its_spin_eV": 0.12, "hole_mass_mₑ": 5.3, "hole_masses_by_direction_mₑ": {"along a": 1.8, "at 17° from [011]": "over 50", "along [01−1]": "over 50"}, "hole_density_of_states_mass_mₑ": 9.0, "effective_density_of_valence_states_at_300_K_per_cm3": 6.8e+20, "distance_to_the_next_valence_band_of_its_spin_eV": 1.04}, "structure": {"cell": {"a": 5.668, "b": 7.584, "c": 7.703, "alpha": 108.22, "beta": 99.58, "gamma": 99.09}, "sites": [["N", "2i", 0.2231, 0.8438, 0.8849], ["H", "2i", 0.0457, 0.7885, 0.5381], ["H", "2i", 0.1009, 0.5748, 0.3979], ["H", "2i", 0.1878, 0.3624, 0.6604], ["H", "2i", 0.3952, 0.6743, 0.1768], ["H", "2i", 0.463, 0.9256, 0.2437], ["H", "2i", 0.4827, 0.8093, 0.4163], ["Cr", "1a", 0, 0, 0], ["C", "2i", -0.0098, 0.3099, 0.6072], ["C", "2i", 0.1182, 0.7961, 0.2814], ["C", "2i", 0.3823, 0.8071, 0.2814], ["C", "2i", 0.3845, 0.7791, 0.8318], ["O", "2i", 0.0139, 0.1295, 0.8056], ["S", "2i", 0.3899, 0.3033, 0.2406]], "relaxed_in": "r²SCAN+rVV10", "starting_structure": "a measured one from the Crystallography Open Database"}, "ground_state": {"method": "r²SCAN+rVV10", "program": "dft", "energy_above_hull_meV_per_atom": 218, "magnetic_order": "antiferromagnetic"}, "notes_on_the_results": {"notes": ["Holes: 1.84 mₑ along a, 55 at 17° from [011] and 750 along [01−1], with a harmonic mean of 5.34. Their density-of-states mass, with all bands and valleys, is 9.03 mₑ. At the edge's own wavevector, the next band of its spin lies 1.12 eV lower. Among the states within 0.1 eV of the edge, that vertical distance falls to about 1.04 eV.", "The gap of these bands, 1.17 eV, is well under HSE06's, 2.58, but HSE06 can overstate the gaps of such compounds, so either may be the nearer.", "The magnetic cell is twice as large as the crystal's primitive cell. That folds the bands, so the next band can be the same one, brought from another wavevector.", "The remaining notes are on the crystal's structure and ground state.", "Its volume ends 6% smaller than in the measured structure from which it began. The calculation leaves out thermal and zero-point expansion."], "on_the_method": {"known_error": "We have no test on magnets or on bands as narrow as its electrons' and holes', whose masses depend strongly on the functional, and whose real carriers often hop as small polarons."}}, "run_times": {"this_property": ["r²SCAN+rVV10 single point with band energies, 5 runs (54 atoms, 75 k-points, spin-polarised): from 46 s (bands at 51 k-points) to 2.1 min (bands at 320 k-points) on 16 vCPUs (AMD EPYC), summing to 7.5 min.", "BoltzTraP2, band interpolation and Boltzmann transport (54 atoms, 10 bands, 572 irreducible k-points): 8 s on 4 vCPUs (AMD EPYC).", "Together these used 2.0 vCPU-hours."]}}